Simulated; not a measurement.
{"formula": "NiRu4Ga5", "space_group": "P4/mmm", "property": "electric field gradients and quadrupole couplings", "method": {"name": "r²SCAN", "program": "our DFT code", "known_error": "In our tests on 74 crystals, 83 quadrupole couplings of various elements lay typically 10% from the measured ones, and within 25% four times in five, though small ones can be far off."}, "notes": ["The gradients are for atoms at rest. Vzz is the tensor's principal value of largest size. A coupling is the size of eQVzz/h, for the isotope's tabulated quadrupole moment Q (Stone, IAEA, INDC(NDS)-0833, 2021). A site's number counts its element's sites in the structure's order.", "The gradient at Ni is less sure than the known error says. In our repeats of gradients over 0.3 × 10²¹ V/m² that passed our other checks, our DFT code's and VASP's sizes differed by over a quarter at 17 of 48 sites of Ni and 12 of 44 of Ir, against 4% of all others."], "caution": "Some of these results are doubtful; see the notes after them.", "values": {"sites": {"Ni": {"Vzz_1e21_V_per_m2": -3.93, "asymmetry": 0.0, "isotope": "61Ni", "quadrupole_coupling_size_MHz": 15.4, "highest_NQR_line_MHz": 7.71}, "Ru1": {"Vzz_1e21_V_per_m2": 1.0, "asymmetry": 0.0, "isotope": "101Ru", "quadrupole_coupling_size_MHz": 11.1, "highest_NQR_line_MHz": 3.32}, "Ru2": {"Vzz_1e21_V_per_m2": null}, "Ga1": {"Vzz_1e21_V_per_m2": 0.03}, "Ga2": {"Vzz_1e21_V_per_m2": 1.19, "asymmetry": 0.0, "Vzz_axis": "along c (towards a neighbouring Ga)", "isotope": "69Ga", "quadrupole_coupling_size_MHz": 4.9, "highest_NQR_line_MHz": 2.45}, "Ga3": {"Vzz_1e21_V_per_m2": 0.04, "asymmetry": 0.0, "Vzz_axis": "along c", "isotope": "69Ga", "quadrupole_coupling_size_MHz": 0.178, "highest_NQR_line_MHz": 0.089}}}, "structure": {"cell": {"a": 3, "c": 14.666}, "sites": [["Ni", "1a", 0, 0, 0], ["Ru", "2g", 0, 0, 0.1921], ["Ru", "2g", 0, 0, 0.398], ["Ga", "1d", 0.5, 0.5, 0.5], ["Ga", "2h", 0.5, 0.5, 0.0956], ["Ga", "2h", 0.5, 0.5, 0.2962]], "relaxed_in": "r²SCAN", "starting_structure": "a calculated one from the Alexandria database"}, "ground_state": {"method": "r²SCAN", "program": "our DFT code", "energy_above_hull_meV_per_atom": 29, "magnetic_order": "none"}, "notes_on_the_results": {"notes": ["In 10²¹ V/m², Vzz comes out as −0.34 (asymmetry 0.00) at Ru2. That isn't given as a value, since it changes much with the k-points.", "At Ga1, a coarser mesh of k-points changes the gradient by 25%.", "At Ga3, a coarser mesh of k-points changes the gradient by 31%.", "By Löwdin's projections, Ga1's p orbital along the axis of Vzz holds 0.72 electrons, and the two across it 0.72 each on average; Ga2's p orbital along the axis of Vzz holds 0.75 electrons, and the two across it 0.77 each on average; Ga3's p orbital along the axis of Vzz holds 0.71 electrons, and the two across it 0.72 each on average. These counts move charge from anions to cations, so they compare only between sites with like neighbours, and to about 0.03 electron. In our tests an imbalance of under 0.2 electron followed the gradient poorly.", "At Ni and Ru1, a coarser mesh of k-points may change the gradient by up to a quarter, or by 0.04 × 10²¹ V/m² where it is small.", "At Ga1 the asymmetry comes out as 0.00, with Vzz along c, and 69Ga's coupling and highest NQR line as 0.117 and 0.058 MHz. Only Vzz is given as a value, and it shows only that the gradient is near zero, since in a metal so small a one may be mostly the k-mesh's noise."]}, "run_times": {"this_property": ["Our DFT code, r²SCAN single point with electric field gradients (10 atoms, 2,888 k-points): 23 s on 16 vCPUs (AMD EPYC).", "Our DFT code, r²SCAN single point with electric field gradients (10 atoms, 1,350 k-points): 46 s on 4 vCPUs (AMD EPYC).", "Our DFT code, r²SCAN single point (10 atoms, 676 k-points): 37 s on 4 vCPUs (AMD EPYC).", "Together these used 12 vCPU-minutes."]}}